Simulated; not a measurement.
{"material": "amorphous Si₀.₇Tm₀.₃O₁.₈₅ on GaN", "family": "amorphous insulators on GaN and silicon carbide", "design": {"channel": "GaN", "host": "Si", "guest": "Tm", "share": 0.3, "nitrogen": 0}, "what": "one periodic stack of amorphous Si₀.₇Tm₀.₃O₁.₈₅ and GaN(0001), with two interfaces", "formula": "Ga120Tm12H18N120O83Si28", "method": "Quenched from the melt with the learned potential PET-MAD, and partly relaxed in r²SCAN (our DFT code) with the channel's inner planes held. The barriers use this stack's line-up, HSE06 edges for the channel, and dielectric-dependent PBE0 edges for the vibrating glass. The channel is two mirrored halves, whose backs are capped with hydrogen and face each other across a gap.", "check_against_measurements": {"summary": "Barriers for holes were compared with 18 photoemission values from three groups, mostly of simple oxides on GaN. A change of insulator within one group's values was 0.63 eV off, against 1.03 eV for predicting no change, but among the metal oxides alone it was hardly better than predicting no change. Barriers for electrons failed the same check (1.6 eV off, no better than no change), and oxynitrides, the interface's own dipole and the other properties are unchecked.", "properties": {"barrier for holes": {"bar": "missed, with an error in a change of 0.63 eV, where 0.5 was allowed and predicting no change gives 1.03", "least_change_taken_as_resolved": "0.65 eV"}}, "failed": {"barrier for electrons": "an error in a change of 1.63 eV, against a bar of 0.50 and 1.60 for predicting no change"}}, "known_limit": "Against 12 measured cases on GaN and SiC, ten of this method's conduction edges were within about 0.8 eV, as often high as low. MgO's was about 3 eV too low, and that of an oxide of Al and Ti 1.5 eV too high. So a change in the barrier for electrons between insulators was no better than predicting none. Where our DFT code holds a lanthanide's 4f shell in the core, it uses pslibrary's PAW files with an added f projector. That projector was set by agreement with VASP, so a repeat in VASP isn't wholly independent.", "caveats": ["The learned potential treated Tm as Lu. DFT has Tm with its 4f shell in the core, so the edges leave out any 4f levels.", "By our own rule, a cell is partly crystallised if its cations' strongest Bragg peak is over half a perfect crystal's. Glassy ones have 0.15 to 0.4 of it, and some lie between.", "The hybrid's gaps of these glasses can miss those of real films by about 2 eV either way. Silica's is 9.9 eV against a measured 8.9 (Afanas'ev and Stesmans, 2000), and MgO's barriers on GaN are 2.3 eV for holes and 0.1 for electrons, against a measured 1.2 and 2.8 (Supardan and colleagues, 2019)."], "against_photoemission": "This very pair wasn't compared. In the check's SiO₂ on GaN, the barrier for holes is within 0.1 eV of the median of 2 series of measurements (whose values span 1.2 eV). This design may miss by another amount.", "quench_ps": 13.8, "partly_crystallised": false, "strongest_bragg_peak_of_the_cations": 0.236, "barriers_ev": {"electrons": 3.466, "holes": 1.496}, "r2scan_gap_at_one_k_point_ev": 1.729, "largest_force_left_ev_angstrom": 0.055, "structure_from_learned_potential": {"lattice_angstrom": [[9.567, 5.524, 0.0], [-9.567, 5.524, 0.0], [0.0, 0.0, 46.666]], "sites_fractional": [["Ga", 0.9991, 0.4991, 0.5998], ["Ga", 0.1616, 0.8278, 0.6034], ["Ga", 0.9988, 0.0032, 0.6012], ["Ga", 0.1699, 0.3372, 0.6033], ["Ga", 0.3303, 0.675, 0.6002], ["Ga", 0.3331, 0.1659, 0.603], ["Ga", 0.5003, 0.4957, 0.6007], ["Ga", 0.668, 0.8318, 0.6012], ["Ga", 0.4992, 0.995, 0.5993], ["Ga", 0.6646, 0.3281, 0.6005], ["Ga", 0.8293, 0.661, 0.5983], ["Ga", 0.8332, 0.1667, 0.5993], ["N", 0.1604, 0.6669, 0.5861], ["N", 0.3287, 0.995, 0.589], ["N", 0.1671, 0.1696, 0.5886], ["N", 0.3337, 0.5048, 0.589], ["N", 0.5035, 0.8308, 0.5864], ["N", 0.499, 0.3289, 0.5871], ["N", 0.6629, 0.6628, 0.587], ["N", 0.8328, 0.0003, 0.5871], ["N", 0.6673, 0.1655, 0.5858], ["N", 0.8304, 0.493, 0.5865], ["N", 0.9978, 0.8348, 0.5878], ["N", 0.0032, 0.3326, 0.588], ["Ga", 0.1658, 0.6675, 0.5451], ["Ga", 0.332, 0.9991, 0.5464], ["Ga", 0.167, 0.1675, 0.5463], ["Ga", 0.3331, 0.5007, 0.5462], ["Ga", 0.5009, 0.8329, 0.5451], ["Ga", 0.4999, 0.3323, 0.5456], ["Ga", 0.6656, 0.6661, 0.5453], ["Ga", 0.8332, 0.9998, 0.5454], ["Ga", 0.6669, 0.1669, 0.5448], ["Ga", 0.8328, 0.4983, 0.545], ["Ga", 0.0007, 0.8341, 0.5458], ["Ga", 0.0011, 0.3333, 0.5457], ["N", 0.0, 0.5, 0.5319], ["N", 0.1667, 0.8333, 0.5319], ["N", 0.0, 0.0, 0.5319], ["N", 0.1667, 0.3333, 0.5319], ["N", 0.3333, 0.6667, 0.5319], ["N", 0.3333, 0.1667, 0.5319], ["N", 0.5, 0.5, 0.5319], ["N", 0.6667, 0.8333, 0.5319], ["N", 0.5, 0.0, 0.5319], ["N", 0.6667, 0.3333, 0.5319], ["N", 0.8333, 0.6667, 0.5319], ["N", 0.8333, 0.1667, 0.5319], ["Ga", 0.0, 0.5, 0.4899], ["Ga", 0.1667, 0.8333, 0.4899], ["Ga", 0.0, 0.0, 0.4899], ["Ga", 0.1667, 0.3333, 0.4899], ["Ga", 0.3333, 0.6667, 0.4899], ["Ga", 0.3333, 0.1667, 0.4899], ["Ga", 0.5, 0.5, 0.4899], ["Ga", 0.6667, 0.8333, 0.4899], ["Ga", 0.5, 0.0, 0.4899], ["Ga", 0.6667, 0.3333, 0.4899], ["Ga", 0.8333, 0.6667, 0.4899], ["Ga", 0.8333, 0.1667, 0.4899], ["N", 0.1667, 0.6667, 0.4762], ["N", 0.3333, 1.0, 0.4762], ["N", 0.1667, 0.1667, 0.4762], ["N", 0.3333, 0.5, 0.4762], ["N", 0.5, 0.8333, 0.4762], ["N", 0.5, 0.3333, 0.4762], ["N", 0.6667, 0.6667, 0.4762], ["N", 0.8333, 1.0, 0.4762], ["N", 0.6667, 0.1667, 0.4762], ["N", 0.8333, 0.5, 0.4762], ["N", 0.0, 0.8333, 0.4762], ["N", 1.0, 0.3333, 0.4762], ["Ga", 0.1667, 0.6667, 0.4343], ["Ga", 0.3333, 1.0, 0.4343], ["Ga", 0.1667, 0.1667, 0.4343], ["Ga", 0.3333, 0.5, 0.4343], ["Ga", 0.5, 0.8333, 0.4343], ["Ga", 0.5, 0.3333, 0.4343], ["Ga", 0.6667, 0.6667, 0.4343], ["Ga", 0.8333, 1.0, 0.4343], ["Ga", 0.6667, 0.1667, 0.4343], ["Ga", 0.8333, 0.5, 0.4343], ["Ga", 0.0, 0.8333, 0.4343], ["Ga", 1.0, 0.3333, 0.4343], ["N", 0.0, 0.5, 0.4206], ["N", 0.1667, 0.8333, 0.4206], ["N", 0.0, 0.0, 0.4206], ["N", 0.1667, 0.3333, 0.4206], ["N", 0.3333, 0.6667, 0.4206], ["N", 0.3333, 0.1667, 0.4206], ["N", 0.5, 0.5, 0.4206], ["N", 0.6667, 0.8333, 0.4206], ["N", 0.5, 0.0, 0.4206], ["N", 0.6667, 0.3333, 0.4206], ["N", 0.8333, 0.6667, 0.4206], ["N", 0.8333, 0.1667, 0.4206], ["Ga", 0.0, 0.5, 0.3786], ["Ga", 0.1667, 0.8333, 0.3786], ["Ga", 0.0, 0.0, 0.3786], ["Ga", 0.1667, 0.3333, 0.3786], ["Ga", 0.3333, 0.6667, 0.3786], ["Ga", 0.3333, 0.1667, 0.3786], ["Ga", 0.5, 0.5, 0.3786], ["Ga", 0.6667, 0.8333, 0.3786], ["Ga", 0.5, 0.0, 0.3786], ["Ga", 0.6667, 0.3333, 0.3786], ["Ga", 0.8333, 0.6667, 0.3786], ["Ga", 0.8333, 0.1667, 0.3786], ["N", 0.1667, 0.6667, 0.3649], ["N", 0.3333, 1.0, 0.3649], ["N", 0.1667, 0.1667, 0.3649], ["N", 0.3333, 0.5, 0.3649], ["N", 0.5, 0.8333, 0.3649], ["N", 0.5, 0.3333, 0.3649], ["N", 0.6667, 0.6667, 0.3649], ["N", 0.8333, 1.0, 0.3649], ["N", 0.6667, 0.1667, 0.3649], ["N", 0.8333, 0.5, 0.3649], ["N", 0.0, 0.8333, 0.3649], ["N", 1.0, 0.3333, 0.3649], ["H", 0.3333, 1.0, 0.343], ["H", 0.1667, 0.1667, 0.343], ["H", 0.3333, 0.5, 0.343], ["H", 0.5, 0.8333, 0.343], ["H", 0.6667, 0.6667, 0.343], ["H", 0.6667, 0.1667, 0.343], ["H", 0.8333, 0.5, 0.343], ["H", 0.0, 0.8333, 0.343], ["H", 1.0, 0.3333, 0.343], ["Ga", 0.006, 0.5048, 0.0018], ["Ga", 0.169, 0.8441, 0.0007], ["Ga", 0.0005, 0.0043, 0.9991], ["Ga", 0.1654, 0.338, 0.0014], ["Ga", 0.3374, 0.6717, 0.0019], ["Ga", 0.3318, 0.1723, 0.0006], ["Ga", 0.5005, 0.5071, 0.0028], ["Ga", 0.671, 0.838, 0.9994], ["Ga", 0.5028, 0.0003, 0.9989], ["Ga", 0.6616, 0.3331, 0.0018], ["Ga", 0.837, 0.6701, 0.9981], ["Ga", 0.8355, 0.1772, 0.0023], ["N", 0.1676, 0.6733, 0.0141], ["N", 0.3389, 0.0072, 0.0132], ["N", 0.1667, 0.1715, 0.0141], ["N", 0.3315, 0.5041, 0.0151], ["N", 0.5054, 0.8381, 0.014], ["N", 0.4996, 0.3378, 0.0143], ["N", 0.6738, 0.6725, 0.0135], ["N", 0.8352, 0.0079, 0.0132], ["N", 0.6616, 0.1679, 0.015], ["N", 0.8336, 0.4996, 0.0119], ["N", 0.9995, 0.8348, 0.0137], ["N", 0.001, 0.3405, 0.016], ["Ga", 0.1669, 0.6677, 0.056], ["Ga", 0.3349, 0.0011, 0.0554], ["Ga", 0.1663, 0.1669, 0.0557], ["Ga", 0.3326, 0.5003, 0.0564], ["Ga", 0.5016, 0.8347, 0.0557], ["Ga", 0.4996, 0.3334, 0.0562], ["Ga", 0.6687, 0.6683, 0.0555], ["Ga", 0.8339, 0.0007, 0.0553], ["Ga", 0.6654, 0.1661, 0.0562], ["Ga", 0.8335, 0.5004, 0.0554], ["Ga", 0.9997, 0.8334, 0.0554], ["Ga", 0.0003, 0.3342, 0.0569], ["N", 0.0, 0.5, 0.0694], ["N", 0.1667, 0.8333, 0.0694], ["N", 0.0, 0.0, 0.0694], ["N", 0.1667, 0.3333, 0.0694], ["N", 0.3333, 0.6667, 0.0694], ["N", 0.3333, 0.1667, 0.0694], ["N", 0.5, 0.5, 0.0694], ["N", 0.6667, 0.8333, 0.0694], ["N", 0.5, 0.0, 0.0694], ["N", 0.6667, 0.3333, 0.0694], ["N", 0.8333, 0.6667, 0.0694], ["N", 0.8333, 0.1667, 0.0694], ["Ga", 0.0, 0.5, 0.1113], ["Ga", 0.1667, 0.8333, 0.1113], ["Ga", 0.0, 0.0, 0.1113], ["Ga", 0.1667, 0.3333, 0.1113], ["Ga", 0.3333, 0.6667, 0.1113], ["Ga", 0.3333, 0.1667, 0.1113], ["Ga", 0.5, 0.5, 0.1113], ["Ga", 0.6667, 0.8333, 0.1113], ["Ga", 0.5, 0.0, 0.1113], ["Ga", 0.6667, 0.3333, 0.1113], ["Ga", 0.8333, 0.6667, 0.1113], ["Ga", 0.8333, 0.1667, 0.1113], ["N", 0.1667, 0.6667, 0.125], ["N", 0.3333, 1.0, 0.125], ["N", 0.1667, 0.1667, 0.125], ["N", 0.3333, 0.5, 0.125], ["N", 0.5, 0.8333, 0.125], ["N", 0.5, 0.3333, 0.125], ["N", 0.6667, 0.6667, 0.125], ["N", 0.8333, 1.0, 0.125], ["N", 0.6667, 0.1667, 0.125], ["N", 0.8333, 0.5, 0.125], ["N", 0.0, 0.8333, 0.125], ["N", 1.0, 0.3333, 0.125], ["Ga", 0.1667, 0.6667, 0.167], ["Ga", 0.3333, 1.0, 0.167], ["Ga", 0.1667, 0.1667, 0.167], ["Ga", 0.3333, 0.5, 0.167], ["Ga", 0.5, 0.8333, 0.167], ["Ga", 0.5, 0.3333, 0.167], ["Ga", 0.6667, 0.6667, 0.167], ["Ga", 0.8333, 1.0, 0.167], ["Ga", 0.6667, 0.1667, 0.167], ["Ga", 0.8333, 0.5, 0.167], ["Ga", 0.0, 0.8333, 0.167], ["Ga", 1.0, 0.3333, 0.167], ["N", 0.0, 0.5, 0.1807], ["N", 0.1667, 0.8333, 0.1807], ["N", 0.0, 0.0, 0.1807], ["N", 0.1667, 0.3333, 0.1807], ["N", 0.3333, 0.6667, 0.1807], ["N", 0.3333, 0.1667, 0.1807], ["N", 0.5, 0.5, 0.1807], ["N", 0.6667, 0.8333, 0.1807], ["N", 0.5, 0.0, 0.1807], ["N", 0.6667, 0.3333, 0.1807], ["N", 0.8333, 0.6667, 0.1807], ["N", 0.8333, 0.1667, 0.1807], ["Ga", 0.0, 0.5, 0.2226], ["Ga", 0.1667, 0.8333, 0.2226], ["Ga", 0.0, 0.0, 0.2226], ["Ga", 0.1667, 0.3333, 0.2226], ["Ga", 0.3333, 0.6667, 0.2226], ["Ga", 0.3333, 0.1667, 0.2226], ["Ga", 0.5, 0.5, 0.2226], ["Ga", 0.6667, 0.8333, 0.2226], ["Ga", 0.5, 0.0, 0.2226], ["Ga", 0.6667, 0.3333, 0.2226], ["Ga", 0.8333, 0.6667, 0.2226], ["Ga", 0.8333, 0.1667, 0.2226], ["N", 0.1667, 0.6667, 0.2363], ["N", 0.3333, 1.0, 0.2363], ["N", 0.1667, 0.1667, 0.2363], ["N", 0.3333, 0.5, 0.2363], ["N", 0.5, 0.8333, 0.2363], ["N", 0.5, 0.3333, 0.2363], ["N", 0.6667, 0.6667, 0.2363], ["N", 0.8333, 1.0, 0.2363], ["N", 0.6667, 0.1667, 0.2363], ["N", 0.8333, 0.5, 0.2363], ["N", 0.0, 0.8333, 0.2363], ["N", 1.0, 0.3333, 0.2363], ["H", 0.3333, 1.0, 0.2582], ["H", 0.1667, 0.1667, 0.2582], ["H", 0.3333, 0.5, 0.2582], ["H", 0.5, 0.8333, 0.2582], ["H", 0.6667, 0.6667, 0.2582], ["H", 0.6667, 0.1667, 0.2582], ["H", 0.8333, 0.5, 0.2582], ["H", 0.0, 0.8333, 0.2582], ["H", 1.0, 0.3333, 0.2582], ["Si", 0.6798, 0.8118, 0.928], ["Si", 0.1199, 0.9485, 0.8578], ["O", 0.9686, 0.2226, 0.7271], ["O", 0.321, 0.1607, 0.6417], ["O", 0.4742, 0.3803, 0.9205], ["O", 0.9601, 0.3965, 0.6904], ["O", 0.7399, 0.8518, 0.8578], ["O", 0.193, 0.3615, 0.6444], ["O", 0.5527, 0.0281, 0.9588], ["O", 0.8744, 0.1117, 0.8777], ["Si", 0.1432, 0.7334, 0.8908], ["Si", 0.7957, 0.3674, 0.8381], ["O", 0.7236, 0.6768, 0.8182], ["O", 0.0162, 0.3554, 0.9121], ["O", 0.111, 0.1503, 0.6961], ["O", 0.2132, 0.0302, 0.8303], ["O", 0.8414, 0.6677, 0.7393], ["O", 0.3412, 0.7138, 0.964], ["O", 0.9843, 0.0221, 0.6419], ["Tm", 0.142, 0.6026, 0.8247], ["O", 0.4971, 0.5335, 0.7343], ["Si", 0.5787, 0.0492, 0.8262], ["O", 0.8222, 0.2453, 0.9669], ["O", 0.6968, 0.4391, 0.8415], ["O", 0.3151, 0.7574, 0.6337], ["O", 0.8202, 0.6231, 0.6365], ["Tm", 0.5079, 0.2954, 0.6741], ["O", 0.5304, 0.0002, 0.8589], ["O", 0.9659, 0.8369, 0.845], ["Tm", 0.1066, 0.1316, 0.7952], ["Si", 0.9337, 0.6043, 0.9375], ["O", 0.4525, 0.8506, 0.6848], ["O", 0.0222, 0.5104, 0.6383], ["O", 0.7848, 0.0986, 0.7688], ["O", 0.1153, 0.3521, 0.9653], ["O", 0.8481, 0.6441, 0.9591], ["Si", 0.3883, 0.3843, 0.7233], ["O", 0.7045, 0.2098, 0.8255], ["O", 0.0957, 0.8237, 0.643], ["Tm", 0.1458, 0.0336, 0.9295], ["O", 0.875, 0.9598, 0.8083], ["O", 0.97, 0.6267, 0.6826], ["O", 0.5515, 0.0087, 0.6363], ["O", 0.8256, 0.1804, 0.6404], ["Tm", 0.9283, 0.8711, 0.7234], ["O", 0.115, 0.6154, 0.8693], ["O", 0.6828, 0.8444, 0.9607], ["Si", 0.6774, 0.1829, 0.9503], ["O", 0.7117, 0.8331, 0.7655], ["O", 0.2732, 0.7738, 0.9148], ["O", 0.1984, 0.2691, 0.8302], ["Si", 0.349, 0.7219, 0.6652], ["O", 0.8744, 0.3671, 0.7538], ["O", 0.6732, 0.4117, 0.6991], ["O", 0.4736, 0.4705, 0.8377], ["O", 0.2053, 0.8023, 0.809], ["Tm", 0.0969, 0.235, 0.8741], ["Si", 0.8619, 0.337, 0.9041], ["Si", 0.6167, 0.5, 0.8223], ["O", 0.3012, 0.4907, 0.9262], ["O", 0.6052, 0.2846, 0.9577], ["Si", 0.4946, 0.0035, 0.6972], ["O", 0.897, 0.8128, 0.6757], ["O", 0.7145, 0.192, 0.916], ["O", 0.0191, 0.7216, 0.9125], ["Si", 0.1457, 0.3583, 0.932], ["O", 0.6506, 0.1261, 0.6848], ["O", 0.5755, 0.6539, 0.9178], ["Tm", 0.1778, 0.0167, 0.6704], ["O", 0.1304, 0.9181, 0.7124], ["O", 0.6358, 0.9078, 0.9057], ["O", 0.2385, 0.3249, 0.7398], ["O", 0.4856, 0.516, 0.9653], ["O", 0.6497, 0.2824, 0.6404], ["O", 0.244, 0.0348, 0.7787], ["Si", 0.9435, 0.7132, 0.6577], ["Si", 0.7821, 0.953, 0.8854], ["O", 0.1476, 0.2237, 0.9192], ["Tm", 0.9647, 0.2116, 0.6776], ["Si", 0.9156, 0.2517, 0.7599], ["Si", 0.8386, 0.9121, 0.6597], ["O", 0.8296, 0.9895, 0.688], ["O", 0.0161, 0.9927, 0.9617], ["Si", 0.6693, 0.1498, 0.6501], ["O", 0.9334, 0.4595, 0.8203], ["O", 0.3892, 0.059, 0.6853], ["Si", 0.8243, 0.8279, 0.8324], ["O", 0.8462, 0.4546, 0.9224], ["O", 0.3281, 0.1866, 0.9607], ["Tm", 0.6585, 0.6212, 0.7624], ["O", 0.2037, 0.6265, 0.6825], ["O", 0.2062, 0.8654, 0.9609], ["O", 0.3654, 0.3904, 0.6879], ["O", 0.839, 0.3493, 0.8711], ["Si", 0.4581, 0.2476, 0.9379], ["O", 0.8324, 0.8824, 0.9113], ["O", 0.4113, 0.6186, 0.6598], ["Si", 0.3107, 0.439, 0.8376], ["Si", 0.0444, 0.535, 0.6716], ["Tm", 0.4855, 0.9825, 0.9007], ["Si", 0.7413, 0.959, 0.7865], ["Si", 0.3538, 0.4538, 0.6573], ["O", 0.7079, 0.831, 0.6394], ["Si", 0.455, 0.5105, 0.932], ["O", 0.6283, 0.948, 0.8102], ["O", 0.1076, 0.0467, 0.8812], ["O", 0.4753, 0.4451, 0.6393], ["Tm", 0.8463, 0.4841, 0.7216], ["O", 0.596, 0.4527, 0.7898], ["O", 0.2875, 0.5411, 0.817], ["Si", 0.2265, 0.7379, 0.9492], ["O", 0.0379, 0.2675, 0.7811], ["O", 0.4143, 0.118, 0.9165], ["O", 0.448, 0.0422, 0.8089], ["O", 0.2034, 0.8839, 0.8752], ["Si", 0.2802, 0.9674, 0.806], ["O", 0.4767, 0.998, 0.7311], ["O", 0.0457, 0.0556, 0.75], ["O", 0.2581, 0.44, 0.8697], ["Si", 0.0965, 0.1895, 0.7292], ["O", 0.4153, 0.254, 0.7232], ["O", 0.0649, 0.5973, 0.955], ["Tm", 0.3176, 0.0441, 0.736]]}, "structure_after_r2scan": {"lattice_angstrom": [[9.567, 5.524, 0.0], [-9.567, 5.524, 0.0], [0.0, 0.0, 46.666]], "sites_fractional": [["Ga", 0.9997, 0.4975, 0.6007], ["Ga", 0.1616, 0.8274, 0.6036], ["Ga", 0.9976, 0.0014, 0.6016], ["Ga", 0.1733, 0.3387, 0.6032], ["Ga", 0.3306, 0.6729, 0.6002], ["Ga", 0.3331, 0.1654, 0.6029], ["Ga", 0.5021, 0.496, 0.6004], ["Ga", 0.6681, 0.83, 0.6009], ["Ga", 0.4981, 0.9939, 0.5989], ["Ga", 0.6651, 0.3279, 0.6005], ["Ga", 0.8309, 0.6603, 0.5986], ["Ga", 0.8344, 0.1662, 0.5995], ["N", 0.1604, 0.6658, 0.5865], ["N", 0.3281, 0.9941, 0.5887], ["N", 0.1661, 0.1682, 0.5887], ["N", 0.3366, 0.5054, 0.5882], ["N", 0.5036, 0.8304, 0.5864], ["N", 0.4997, 0.3284, 0.587], ["N", 0.6653, 0.6625, 0.5868], ["N", 0.8326, 0.9995, 0.5871], ["N", 0.6679, 0.165, 0.5859], ["N", 0.8316, 0.492, 0.5866], ["N", 0.9985, 0.8343, 0.5879], ["N", 0.0041, 0.3319, 0.5882], ["Ga", 0.1655, 0.6673, 0.5454], ["Ga", 0.3316, 0.9989, 0.5464], ["Ga", 0.1667, 0.1673, 0.5465], ["Ga", 0.3336, 0.5009, 0.5461], ["Ga", 0.5009, 0.8328, 0.5452], ["Ga", 0.4999, 0.3322, 0.5456], ["Ga", 0.666, 0.6661, 0.5453], ["Ga", 0.8333, 0.9998, 0.5455], ["Ga", 0.6671, 0.167, 0.545], ["Ga", 0.8331, 0.4982, 0.5452], ["Ga", 0.0007, 0.8342, 0.546], ["Ga", 0.0013, 0.3334, 0.546], ["N", 0.0, 0.5, 0.5319], ["N", 0.1667, 0.8333, 0.5319], ["N", 0.0, 0.0, 0.5319], ["N", 0.1667, 0.3333, 0.5319], ["N", 0.3333, 0.6667, 0.5319], ["N", 0.3333, 0.1667, 0.5319], ["N", 0.5, 0.5, 0.5319], ["N", 0.6667, 0.8333, 0.5319], ["N", 0.5, 0.0, 0.5319], ["N", 0.6667, 0.3333, 0.5319], ["N", 0.8333, 0.6667, 0.5319], ["N", 0.8333, 0.1667, 0.5319], ["Ga", 0.0, 0.5, 0.4899], ["Ga", 0.1667, 0.8333, 0.4899], ["Ga", 0.0, 0.0, 0.4899], ["Ga", 0.1667, 0.3333, 0.4899], ["Ga", 0.3333, 0.6667, 0.4899], ["Ga", 0.3333, 0.1667, 0.4899], ["Ga", 0.5, 0.5, 0.4899], ["Ga", 0.6667, 0.8333, 0.4899], ["Ga", 0.5, 0.0, 0.4899], ["Ga", 0.6667, 0.3333, 0.4899], ["Ga", 0.8333, 0.6667, 0.4899], ["Ga", 0.8333, 0.1667, 0.4899], ["N", 0.1667, 0.6667, 0.4762], ["N", 0.3333, 1.0, 0.4762], ["N", 0.1667, 0.1667, 0.4762], ["N", 0.3333, 0.5, 0.4762], ["N", 0.5, 0.8333, 0.4762], ["N", 0.5, 0.3333, 0.4762], ["N", 0.6667, 0.6667, 0.4762], ["N", 0.8333, 1.0, 0.4762], ["N", 0.6667, 0.1667, 0.4762], ["N", 0.8333, 0.5, 0.4762], ["N", 0.0, 0.8333, 0.4762], ["N", 1.0, 0.3333, 0.4762], ["Ga", 0.1667, 0.6667, 0.4343], ["Ga", 0.3333, 1.0, 0.4343], ["Ga", 0.1667, 0.1667, 0.4343], ["Ga", 0.3333, 0.5, 0.4343], ["Ga", 0.5, 0.8333, 0.4343], ["Ga", 0.5, 0.3333, 0.4343], ["Ga", 0.6667, 0.6667, 0.4343], ["Ga", 0.8333, 1.0, 0.4343], ["Ga", 0.6667, 0.1667, 0.4343], ["Ga", 0.8333, 0.5, 0.4343], ["Ga", 0.0, 0.8333, 0.4343], ["Ga", 1.0, 0.3333, 0.4343], ["N", 0.0, 0.5, 0.4206], ["N", 0.1667, 0.8333, 0.4206], ["N", 0.0, 0.0, 0.4206], ["N", 0.1667, 0.3333, 0.4206], ["N", 0.3333, 0.6667, 0.4206], ["N", 0.3333, 0.1667, 0.4206], ["N", 0.5, 0.5, 0.4206], ["N", 0.6667, 0.8333, 0.4206], ["N", 0.5, 0.0, 0.4206], ["N", 0.6667, 0.3333, 0.4206], ["N", 0.8333, 0.6667, 0.4206], ["N", 0.8333, 0.1667, 0.4206], ["Ga", 0.0, 0.5, 0.3786], ["Ga", 0.1667, 0.8333, 0.3786], ["Ga", 0.0, 0.0, 0.3786], ["Ga", 0.1667, 0.3333, 0.3786], ["Ga", 0.3333, 0.6667, 0.3786], ["Ga", 0.3333, 0.1667, 0.3786], ["Ga", 0.5, 0.5, 0.3786], ["Ga", 0.6667, 0.8333, 0.3786], ["Ga", 0.5, 0.0, 0.3786], ["Ga", 0.6667, 0.3333, 0.3786], ["Ga", 0.8333, 0.6667, 0.3786], ["Ga", 0.8333, 0.1667, 0.3786], ["N", 0.1667, 0.6667, 0.3649], ["N", 0.3333, 1.0, 0.3649], ["N", 0.1667, 0.1667, 0.3649], ["N", 0.3333, 0.5, 0.3649], ["N", 0.5, 0.8333, 0.3649], ["N", 0.5, 0.3333, 0.3649], ["N", 0.6667, 0.6667, 0.3649], ["N", 0.8333, 1.0, 0.3649], ["N", 0.6667, 0.1667, 0.3649], ["N", 0.8333, 0.5, 0.3649], ["N", 0.0, 0.8333, 0.3649], ["N", 1.0, 0.3333, 0.3649], ["H", 0.3333, 1.0, 0.343], ["H", 0.1667, 0.1667, 0.343], ["H", 0.3333, 0.5, 0.343], ["H", 0.5, 0.8333, 0.343], ["H", 0.6667, 0.6667, 0.343], ["H", 0.6667, 0.1667, 0.343], ["H", 0.8333, 0.5, 0.343], ["H", 0.0, 0.8333, 0.343], ["H", 1.0, 0.3333, 0.343], ["Ga", 0.0056, 0.5038, 0.0009], ["Ga", 0.1686, 0.8411, 0.0007], ["Ga", 0.0005, 0.0016, 0.9984], ["Ga", 0.1661, 0.336, 0.0008], ["Ga", 0.3363, 0.6687, 0.0023], ["Ga", 0.3309, 0.1698, 0.9999], ["Ga", 0.4992, 0.5042, 0.0021], ["Ga", 0.6702, 0.8358, 0.9994], ["Ga", 0.5021, 0.9981, 0.9992], ["Ga", 0.6615, 0.3303, 0.0017], ["Ga", 0.8351, 0.6665, 0.9982], ["Ga", 0.8359, 0.1754, 0.0021], ["N", 0.1672, 0.6714, 0.0144], ["N", 0.3381, 0.0053, 0.0131], ["N", 0.1665, 0.1692, 0.0138], ["N", 0.3313, 0.5015, 0.0152], ["N", 0.5046, 0.8358, 0.014], ["N", 0.4993, 0.3352, 0.0139], ["N", 0.6717, 0.6693, 0.0133], ["N", 0.8352, 0.0057, 0.0129], ["N", 0.6618, 0.1659, 0.0151], ["N", 0.833, 0.497, 0.0123], ["N", 0.9985, 0.8319, 0.0135], ["N", 0.0021, 0.3397, 0.0153], ["Ga", 0.1666, 0.6674, 0.056], ["Ga", 0.3347, 0.001, 0.0553], ["Ga", 0.1663, 0.1668, 0.0554], ["Ga", 0.3324, 0.4998, 0.0563], ["Ga", 0.5014, 0.8344, 0.0557], ["Ga", 0.4994, 0.333, 0.0559], ["Ga", 0.6682, 0.6676, 0.0553], ["Ga", 0.834, 0.0005, 0.0551], ["Ga", 0.6654, 0.166, 0.0562], ["Ga", 0.8336, 0.5, 0.0553], ["Ga", 0.9995, 0.833, 0.0552], ["Ga", 0.0006, 0.3345, 0.0564], ["N", 0.0, 0.5, 0.0694], ["N", 0.1667, 0.8333, 0.0694], ["N", 0.0, 0.0, 0.0694], ["N", 0.1667, 0.3333, 0.0694], ["N", 0.3333, 0.6667, 0.0694], ["N", 0.3333, 0.1667, 0.0694], ["N", 0.5, 0.5, 0.0694], ["N", 0.6667, 0.8333, 0.0694], ["N", 0.5, 0.0, 0.0694], ["N", 0.6667, 0.3333, 0.0694], ["N", 0.8333, 0.6667, 0.0694], ["N", 0.8333, 0.1667, 0.0694], ["Ga", 0.0, 0.5, 0.1113], ["Ga", 0.1667, 0.8333, 0.1113], ["Ga", 0.0, 0.0, 0.1113], ["Ga", 0.1667, 0.3333, 0.1113], ["Ga", 0.3333, 0.6667, 0.1113], ["Ga", 0.3333, 0.1667, 0.1113], ["Ga", 0.5, 0.5, 0.1113], ["Ga", 0.6667, 0.8333, 0.1113], ["Ga", 0.5, 0.0, 0.1113], ["Ga", 0.6667, 0.3333, 0.1113], ["Ga", 0.8333, 0.6667, 0.1113], ["Ga", 0.8333, 0.1667, 0.1113], ["N", 0.1667, 0.6667, 0.125], ["N", 0.3333, 1.0, 0.125], ["N", 0.1667, 0.1667, 0.125], ["N", 0.3333, 0.5, 0.125], ["N", 0.5, 0.8333, 0.125], ["N", 0.5, 0.3333, 0.125], ["N", 0.6667, 0.6667, 0.125], ["N", 0.8333, 1.0, 0.125], ["N", 0.6667, 0.1667, 0.125], ["N", 0.8333, 0.5, 0.125], ["N", 0.0, 0.8333, 0.125], ["N", 1.0, 0.3333, 0.125], ["Ga", 0.1667, 0.6667, 0.167], ["Ga", 0.3333, 1.0, 0.167], ["Ga", 0.1667, 0.1667, 0.167], ["Ga", 0.3333, 0.5, 0.167], ["Ga", 0.5, 0.8333, 0.167], ["Ga", 0.5, 0.3333, 0.167], ["Ga", 0.6667, 0.6667, 0.167], ["Ga", 0.8333, 1.0, 0.167], ["Ga", 0.6667, 0.1667, 0.167], ["Ga", 0.8333, 0.5, 0.167], ["Ga", 0.0, 0.8333, 0.167], ["Ga", 1.0, 0.3333, 0.167], ["N", 0.0, 0.5, 0.1807], ["N", 0.1667, 0.8333, 0.1807], ["N", 0.0, 0.0, 0.1807], ["N", 0.1667, 0.3333, 0.1807], ["N", 0.3333, 0.6667, 0.1807], ["N", 0.3333, 0.1667, 0.1807], ["N", 0.5, 0.5, 0.1807], ["N", 0.6667, 0.8333, 0.1807], ["N", 0.5, 0.0, 0.1807], ["N", 0.6667, 0.3333, 0.1807], ["N", 0.8333, 0.6667, 0.1807], ["N", 0.8333, 0.1667, 0.1807], ["Ga", 0.0, 0.5, 0.2226], ["Ga", 0.1667, 0.8333, 0.2226], ["Ga", 0.0, 0.0, 0.2226], ["Ga", 0.1667, 0.3333, 0.2226], ["Ga", 0.3333, 0.6667, 0.2226], ["Ga", 0.3333, 0.1667, 0.2226], ["Ga", 0.5, 0.5, 0.2226], ["Ga", 0.6667, 0.8333, 0.2226], ["Ga", 0.5, 0.0, 0.2226], ["Ga", 0.6667, 0.3333, 0.2226], ["Ga", 0.8333, 0.6667, 0.2226], ["Ga", 0.8333, 0.1667, 0.2226], ["N", 0.1667, 0.6667, 0.2363], ["N", 0.3333, 1.0, 0.2363], ["N", 0.1667, 0.1667, 0.2363], ["N", 0.3333, 0.5, 0.2363], ["N", 0.5, 0.8333, 0.2363], ["N", 0.5, 0.3333, 0.2363], ["N", 0.6667, 0.6667, 0.2363], ["N", 0.8333, 1.0, 0.2363], ["N", 0.6667, 0.1667, 0.2363], ["N", 0.8333, 0.5, 0.2363], ["N", 0.0, 0.8333, 0.2363], ["N", 1.0, 0.3333, 0.2363], ["H", 0.3333, 1.0, 0.2582], ["H", 0.1667, 0.1667, 0.2582], ["H", 0.3333, 0.5, 0.2582], ["H", 0.5, 0.8333, 0.2582], ["H", 0.6667, 0.6667, 0.2582], ["H", 0.6667, 0.1667, 0.2582], ["H", 0.8333, 0.5, 0.2582], ["H", 0.0, 0.8333, 0.2582], ["H", 1.0, 0.3333, 0.2582], ["Si", 0.6793, 0.7993, 0.9281], ["Si", 0.1153, 0.9295, 0.8576], ["O", 0.948, 0.1947, 0.7307], ["O", 0.324, 0.1645, 0.6413], ["O", 0.4723, 0.3674, 0.9196], ["O", 0.9576, 0.3915, 0.6925], ["O", 0.7379, 0.8319, 0.8585], ["O", 0.2111, 0.3774, 0.6424], ["O", 0.551, 0.0178, 0.9595], ["O", 0.8726, 0.0952, 0.8769], ["Si", 0.132, 0.7159, 0.892], ["Si", 0.7936, 0.345, 0.8377], ["O", 0.7204, 0.6632, 0.8172], ["O", 0.0113, 0.3414, 0.9116], ["O", 0.0925, 0.1506, 0.695], ["O", 0.2132, 0.0045, 0.8305], ["O", 0.8378, 0.6656, 0.7393], ["O", 0.3322, 0.6942, 0.9639], ["O", 0.9771, 0.0088, 0.6423], ["Tm", 0.1514, 0.5629, 0.8281], ["O", 0.4947, 0.5395, 0.7334], ["Si", 0.5702, 0.0246, 0.8263], ["O", 0.8193, 0.2387, 0.9667], ["O", 0.7056, 0.4287, 0.8387], ["O", 0.3156, 0.7465, 0.6344], ["O", 0.8276, 0.6222, 0.6364], ["Tm", 0.5131, 0.3012, 0.6742], ["O", 0.5191, 0.9747, 0.859], ["O", 0.962, 0.8148, 0.8451], ["Tm", 0.1096, 0.1067, 0.7952], ["Si", 0.9238, 0.5896, 0.9383], ["O", 0.4435, 0.8537, 0.6854], ["O", 0.0178, 0.5005, 0.6393], ["O", 0.7801, 0.0975, 0.7744], ["O", 0.1168, 0.339, 0.964], ["O", 0.8359, 0.6284, 0.9594], ["Si", 0.378, 0.3917, 0.723], ["O", 0.6924, 0.1865, 0.8264], ["O", 0.0998, 0.8247, 0.6435], ["Tm", 0.1386, 0.0178, 0.9278], ["O", 0.8754, 0.9463, 0.8098], ["O", 0.97, 0.6201, 0.6832], ["O", 0.5393, 0.0083, 0.6364], ["O", 0.8186, 0.1717, 0.6404], ["Tm", 0.9256, 0.8711, 0.7237], ["O", 0.0957, 0.5935, 0.8715], ["O", 0.6793, 0.8322, 0.9608], ["Si", 0.6736, 0.1722, 0.9503], ["O", 0.7301, 0.8399, 0.7645], ["O", 0.2625, 0.7534, 0.9155], ["O", 0.2123, 0.2488, 0.8296], ["Si", 0.3488, 0.7183, 0.6665], ["O", 0.8871, 0.3659, 0.7567], ["O", 0.6695, 0.393, 0.703], ["O", 0.4764, 0.455, 0.8393], ["O", 0.2028, 0.7667, 0.8138], ["Tm", 0.0931, 0.225, 0.8715], ["Si", 0.8566, 0.323, 0.9042], ["Si", 0.6158, 0.4849, 0.8215], ["O", 0.2978, 0.4748, 0.9227], ["O", 0.5999, 0.2725, 0.9571], ["Si", 0.4939, 0.0078, 0.6981], ["O", 0.8945, 0.8023, 0.6763], ["O", 0.7105, 0.1771, 0.9162], ["O", 0.0109, 0.7096, 0.9141], ["Si", 0.1425, 0.3437, 0.9306], ["O", 0.656, 0.12, 0.6844], ["O", 0.5754, 0.6403, 0.9184], ["Tm", 0.1734, 0.0244, 0.6701], ["O", 0.1273, 0.9173, 0.7105], ["O", 0.6348, 0.8933, 0.9057], ["O", 0.2225, 0.3538, 0.734], ["O", 0.4674, 0.4928, 0.9649], ["O", 0.6516, 0.2837, 0.6406], ["O", 0.2209, 0.9804, 0.7791], ["Si", 0.9492, 0.7104, 0.6583], ["Si", 0.7809, 0.9373, 0.8854], ["O", 0.1442, 0.2104, 0.9169], ["Tm", 0.9155, 0.1839, 0.6834], ["Si", 0.9165, 0.2429, 0.7638], ["Si", 0.8318, 0.8959, 0.6601], ["O", 0.8115, 0.9598, 0.6895], ["O", 0.0155, 0.9845, 0.9612], ["Si", 0.6636, 0.1462, 0.6495], ["O", 0.9388, 0.4216, 0.8216], ["O", 0.3965, 0.073, 0.6864], ["Si", 0.8221, 0.8104, 0.8328], ["O", 0.8417, 0.441, 0.9226], ["O", 0.3235, 0.174, 0.96], ["Tm", 0.6532, 0.617, 0.7627], ["O", 0.2024, 0.6186, 0.6831], ["O", 0.204, 0.8539, 0.9611], ["O", 0.3719, 0.3876, 0.6869], ["O", 0.8266, 0.3292, 0.8716], ["Si", 0.4532, 0.2339, 0.9374], ["O", 0.8325, 0.8694, 0.9116], ["O", 0.4226, 0.6241, 0.6636], ["Si", 0.3152, 0.4221, 0.8328], ["Si", 0.043, 0.5262, 0.6727], ["Tm", 0.4794, 0.9647, 0.9009], ["Si", 0.7438, 0.9511, 0.7882], ["Si", 0.3646, 0.4614, 0.6572], ["O", 0.7029, 0.8225, 0.6391], ["Si", 0.4504, 0.4957, 0.9312], ["O", 0.6237, 0.923, 0.8117], ["O", 0.0995, 0.0329, 0.879], ["O", 0.4889, 0.4565, 0.6393], ["Tm", 0.8502, 0.4805, 0.7239], ["O", 0.5853, 0.4394, 0.789], ["O", 0.3041, 0.5183, 0.8088], ["Si", 0.2194, 0.7233, 0.9498], ["O", 0.04, 0.2463, 0.7829], ["O", 0.4098, 0.1036, 0.9162], ["O", 0.44, 0.0113, 0.8078], ["O", 0.1955, 0.8689, 0.8775], ["Si", 0.2709, 0.9281, 0.8069], ["O", 0.4787, 0.0049, 0.7318], ["O", 0.0828, 0.0701, 0.7486], ["O", 0.2311, 0.4404, 0.8602], ["Si", 0.0979, 0.1967, 0.7286], ["O", 0.3865, 0.2524, 0.7281], ["O", 0.0552, 0.5848, 0.9567], ["Tm", 0.3075, 0.0399, 0.7367]]}, "definitions": "The barrier for holes is the channel's valence edge less the insulator's, and that for electrons is the insulator's conduction edge less the channel's. By our own rule, the glass's valence edge passes over one filled level for every 20 anions, which in oxides usually puts it 0.2 to 0.7 eV under the highest, and with nitrogen can put it further. Its conduction edge passes over up to as many empty levels that are spread over fewer than ten atoms.", "run_times": ["r²SCAN and HSE06 on the channel's crystal in our DFT code (4 atoms): 11 s on 16 vCPUs (Intel Xeon).", "melt, quench and vibrations of the glass with PET-MAD, 6 runs (114 atoms): 1,681 to 2,098 s each on 4 vCPUs (AMD EPYC, Intel Xeon).", "r²SCAN relaxation of the glass in our DFT code, 6 runs (114 atoms): 259 to 914 s each on 16 vCPUs (AMD EPYC, Intel Xeon).", "levels of the glass in our DFT code, once with HSE06 and twice with dielectric-dependent PBE0, 6 runs (114 atoms): 216 to 539 s each on 16 vCPUs (AMD EPYC, Intel Xeon).", "melt and quench of the insulator on the channel with PET-MAD, 10 runs (291 atoms): 1,097 to 1,828 s each on 16 vCPUs (AMD EPYC, Intel Xeon).", "r²SCAN relaxation of the stack in our DFT code, 10 runs (381 atoms): 463 to 1,417 s each on 16 vCPUs (AMD EPYC, Intel Xeon)."]}